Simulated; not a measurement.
{"material": "amorphous Ga₀.₆Y₀.₄O₁.₂₉N₀.₁₄ on 4H-SiC", "family": "amorphous insulators on GaN and silicon carbide", "design": {"channel": "4H-SiC", "host": "Ga", "guest": "Y", "share": 0.4, "nitrogen": 0.1}, "what": "one cell of amorphous Ga₀.₆Y₀.₄O₁.₂₉N₀.₁₄", "formula": "Ga28Y19N7O60", "method": "Quenched from the melt with the learned potential PET-MAD, which also gave the vibrations, and relaxed with its cell in r²SCAN (our DFT code). The gap with vibrations is from one snapshot, so its difference from the gap at rest is noisy. A gap is at Γ. It passes over one filled level for every 20 anions, and up to as many empty ones that are spread over fewer than ten atoms. The optical permittivity is from r²SCAN in VASP.", "check_against_measurements": {"summary": "Barriers for holes were compared with 18 photoemission values from three groups, mostly of simple oxides on GaN. A change of insulator within one group's values was 0.63 eV off, against 1.03 eV for predicting no change, but among the metal oxides alone it was hardly better than predicting no change. Barriers for electrons failed the same check (1.6 eV off, no better than no change), and oxynitrides, the interface's own dipole and the other properties are unchecked.", "properties": {"barrier for holes": {"bar": "missed, with an error in a change of 0.63 eV, where 0.5 was allowed and predicting no change gives 1.03", "least_change_taken_as_resolved": "0.65 eV"}}, "failed": {"barrier for electrons": "an error in a change of 1.63 eV, against a bar of 0.50 and 1.60 for predicting no change"}}, "known_limit": "Against 12 measured cases on GaN and SiC, ten of this method's conduction edges were within about 0.8 eV, as often high as low. MgO's was about 3 eV too low, and that of an oxide of Al and Ti 1.5 eV too high. So a change in the barrier for electrons between insulators was no better than predicting none.", "caveats": ["By our own rule, a cell is partly crystallised if its cations' strongest Bragg peak is over half a perfect crystal's. Glassy ones have 0.15 to 0.4 of it, and some lie between.", "The hybrid's gaps of these glasses can miss those of real films by about 2 eV either way. Silica's is 9.9 eV against a measured 8.9 (Afanas'ev and Stesmans, 2000), and MgO's barriers on GaN are 2.3 eV for holes and 0.1 for electrons, against a measured 1.2 and 2.8 (Supardan and colleagues, 2019)."], "quench_ps": 13.8, "partly_crystallised": false, "density_g_cm3": 5.121, "optical_permittivity_zz": 3.867, "gap_ev": {"r2scan": 2.913, "hse06": 3.874, "dielectric_dependent_pbe0": 4.68, "dielectric_dependent_pbe0_with_vibrations": 4.496}, "cations": {"Ga": {"anions_around": 4.179, "median_bond_angstrom": 1.887}, "Y": {"anions_around": 6.474, "median_bond_angstrom": 2.316}}, "largest_force_left_ev_angstrom": 0.272, "structure_from_learned_potential": {"lattice_angstrom": [[11.69, 0.0, 0.0], [0.0, 11.69, 0.0], [0.0, 0.0, 11.69]], "sites_fractional": [["Y", 0.8054, 0.0172, 0.4174], ["Ga", 0.2849, 0.0354, 0.3827], ["Ga", 0.8756, 0.2102, 0.8461], ["Ga", 0.27, 0.4581, 0.7156], ["Ga", 0.9675, 0.6422, 0.3077], ["O", 0.9693, 0.6231, 0.8331], ["O", 0.7586, 0.8304, 0.4347], ["O", 0.3178, 0.1525, 0.9387], ["Ga", 0.6812, 0.3031, 0.9287], ["Y", 0.3055, 0.5952, 0.9764], ["O", 0.0352, 0.6049, 0.5856], ["O", 0.8185, 0.2635, 0.0018], ["Ga", 0.5451, 0.3834, 0.1211], ["O", 0.9233, 0.3687, 0.8275], ["O", 0.8745, 0.692, 0.1917], ["O", 0.2868, 0.7094, 0.4075], ["O", 0.7089, 0.2031, 0.8066], ["O", 0.4827, 0.6446, 0.8522], ["O", 0.0972, 0.8414, 0.6277], ["Ga", 0.5137, 0.1984, 0.3399], ["O", 0.8223, 0.4058, 0.61], ["Y", 0.124, 0.6772, 0.7391], ["Ga", 0.1165, 0.482, 0.1644], ["Ga", 0.4904, 0.7078, 0.1952], ["O", 0.1359, 0.7043, 0.0588], ["O", 0.5277, 0.7339, 0.4959], ["Y", 0.174, 0.2449, 0.5618], ["O", 0.1348, 0.9872, 0.8337], ["O", 0.1705, 0.3443, 0.2404], ["Ga", 0.9008, 0.9717, 0.015], ["O", 0.5019, 0.2369, 0.498], ["Y", 0.1802, 0.57, 0.4723], ["Ga", 0.7596, 0.5048, 0.5058], ["O", 0.6962, 0.4324, 0.1159], ["O", 0.6638, 0.4375, 0.8527], ["O", 0.0097, 0.7681, 0.399], ["N", 0.1104, 0.5809, 0.2866], ["Y", 0.3415, 0.9623, 0.6893], ["O", 0.4084, 0.085, 0.2931], ["Y", 0.4872, 0.0825, 0.9101], ["O", 0.9484, 0.9723, 0.5299], ["Ga", 0.077, 0.8941, 0.4724], ["O", 0.8218, 0.8325, 0.7043], ["Ga", 0.4249, 0.3684, 0.5489], ["Ga", 0.6408, 0.8927, 0.0455], ["N", 0.2811, 0.3954, 0.4804], ["O", 0.2818, 0.9169, 0.1363], ["O", 0.9095, 0.0614, 0.8878], ["N", 0.6619, 0.1603, 0.2875], ["Ga", 0.5991, 0.5608, 0.9298], ["Ga", 0.0768, 0.3894, 0.8344], ["O", 0.2245, 0.4452, 0.0569], ["O", 0.142, 0.3706, 0.6887], ["O", 0.4889, 0.4974, 0.0271], ["O", 0.4165, 0.4074, 0.7035], ["O", 0.5729, 0.2417, 0.032], ["Ga", 0.8955, 0.2701, 0.5796], ["Y", 0.6484, 0.8397, 0.5962], ["O", 0.7851, 0.2042, 0.4847], ["O", 0.6707, 0.0124, 0.5571], ["O", 0.5139, 0.4933, 0.5083], ["O", 0.3547, 0.6791, 0.1358], ["O", 0.9353, 0.1704, 0.6949], ["N", 0.6283, 0.8774, 0.8857], ["O", 0.0147, 0.2803, 0.4806], ["Y", 0.2191, 0.2554, 0.063], ["Y", 0.621, 0.1633, 0.6352], ["O", 0.2294, 0.1835, 0.392], ["Ga", 0.8453, 0.3805, 0.1095], ["Ga", 0.072, 0.9988, 0.2201], ["Ga", 0.7546, 0.2796, 0.3444], ["N", 0.1645, 0.9372, 0.3428], ["O", 0.4736, 0.8127, 0.6895], ["O", 0.7337, 0.6216, 0.6144], ["O", 0.2824, 0.5995, 0.6403], ["O", 0.1878, 0.5076, 0.8439], ["O", 0.2521, 0.7385, 0.859], ["Ga", 0.7625, 0.7953, 0.8507], ["Y", 0.4699, 0.6216, 0.6436], ["Ga", 0.1949, 0.1335, 0.8361], ["Y", 0.2117, 0.7564, 0.2368], ["O", 0.9431, 0.0597, 0.2959], ["O", 0.1223, 0.1373, 0.16], ["O", 0.3824, 0.9251, 0.8833], ["Y", 0.8244, 0.5203, 0.7699], ["N", 0.46, 0.347, 0.2696], ["O", 0.3575, 0.9475, 0.4983], ["O", 0.8436, 0.6, 0.4071], ["O", 0.9725, 0.4734, 0.0836], ["O", 0.4562, 0.8401, 0.2846], ["O", 0.7632, 0.9959, 0.0938], ["Ga", 0.4059, 0.8074, 0.434], ["Ga", 0.4211, 0.9648, 0.1852], ["Ga", 0.296, 0.3314, 0.335], ["Y", 0.0318, 0.2257, 0.3031], ["O", 0.4838, 0.0795, 0.724], ["O", 0.2384, 0.1238, 0.6847], ["O", 0.8773, 0.3188, 0.2532], ["O", 0.1132, 0.2516, 0.9056], ["N", 0.5363, 0.0096, 0.0881], ["O", 0.6269, 0.7627, 0.1337], ["O", 0.8837, 0.8296, 0.9447], ["Ga", 0.4871, 0.8082, 0.8481], ["Ga", 0.6521, 0.1118, 0.1368], ["O", 0.6902, 0.4169, 0.3912], ["O", 0.5666, 0.601, 0.2817], ["Ga", 0.5411, 0.4682, 0.356], ["Y", 0.9712, 0.9769, 0.7217], ["Y", 0.7231, 0.7114, 0.2958], ["Y", 0.9578, 0.6681, 0.0193], ["Y", 0.9023, 0.7309, 0.5504], ["Y", 0.2043, 0.8778, 0.9724], ["O", 0.0327, 0.9251, 0.0881], ["O", 0.7356, 0.6425, 0.8992]]}, "structure_after_r2scan": {"lattice_angstrom": [[10.771, -0.26, 0.197], [-0.26, 11.812, 0.176], [0.197, 0.176, 11.989]], "sites_fractional": [["Y", 0.8378, 0.0318, 0.4239], ["Ga", 0.2876, 0.0306, 0.3889], ["Ga", 0.8598, 0.2169, 0.8163], ["Ga", 0.3019, 0.4431, 0.7273], ["Ga", 0.9347, 0.627, 0.3234], ["O", 0.9932, 0.6298, 0.8624], ["O", 0.7515, 0.8652, 0.4497], ["O", 0.3288, 0.1421, 0.9145], ["Ga", 0.6307, 0.3003, 0.9312], ["Y", 0.2677, 0.5835, 0.0039], ["O", 0.994, 0.6071, 0.6346], ["O", 0.7502, 0.2495, 0.0329], ["Ga", 0.5186, 0.4106, 0.1161], ["O", 0.9306, 0.3614, 0.8381], ["O", 0.8672, 0.7161, 0.2174], ["O", 0.2781, 0.6961, 0.4146], ["O", 0.6711, 0.2057, 0.817], ["O", 0.4936, 0.6283, 0.8126], ["O", 0.1466, 0.8354, 0.6317], ["Ga", 0.5255, 0.2076, 0.3263], ["O", 0.7568, 0.3652, 0.6114], ["Y", 0.144, 0.6681, 0.7464], ["Ga", 0.0599, 0.4512, 0.171], ["Ga", 0.4897, 0.6949, 0.1763], ["O", 0.1239, 0.7002, 0.0677], ["O", 0.5467, 0.753, 0.4897], ["Y", 0.1622, 0.2512, 0.5839], ["O", 0.0902, 0.9826, 0.8734], ["O", 0.1996, 0.3453, 0.2249], ["Ga", 0.9301, 0.9825, 0.9817], ["O", 0.5067, 0.2436, 0.4791], ["Y", 0.1418, 0.5532, 0.4909], ["Ga", 0.7265, 0.4951, 0.5203], ["O", 0.6802, 0.4376, 0.1595], ["O", 0.6817, 0.4412, 0.8843], ["O", 0.0227, 0.7263, 0.4299], ["N", 0.0762, 0.5477, 0.2933], ["Y", 0.3152, 0.9498, 0.671], ["O", 0.4158, 0.0853, 0.2919], ["Y", 0.498, 0.0515, 0.8817], ["O", 0.9702, 0.9471, 0.5333], ["Ga", 0.1008, 0.8623, 0.4774], ["O", 0.7875, 0.8503, 0.6949], ["Ga", 0.4406, 0.3817, 0.5218], ["Ga", 0.6446, 0.9032, 0.0382], ["N", 0.2804, 0.3977, 0.4734], ["O", 0.3013, 0.8892, 0.131], ["O", 0.8756, 0.0715, 0.8604], ["N", 0.6866, 0.1654, 0.2797], ["Ga", 0.5964, 0.5694, 0.9135], ["Ga", 0.0986, 0.3703, 0.8826], ["O", 0.1558, 0.4164, 0.0355], ["O", 0.1994, 0.314, 0.748], ["O", 0.4852, 0.5423, 0.0352], ["O", 0.4545, 0.3945, 0.6763], ["O", 0.4824, 0.2993, 0.0155], ["Ga", 0.8968, 0.2981, 0.5642], ["Y", 0.614, 0.9127, 0.5956], ["O", 0.9026, 0.2224, 0.4301], ["O", 0.7088, 0.0791, 0.5575], ["O", 0.5573, 0.497, 0.481], ["O", 0.3341, 0.6401, 0.1694], ["O", 0.9353, 0.1872, 0.6708], ["N", 0.5944, 0.869, 0.8897], ["O", 0.037, 0.3855, 0.5413], ["Y", 0.2608, 0.2427, 0.0567], ["Y", 0.6062, 0.2037, 0.6337], ["O", 0.1971, 0.1493, 0.4362], ["Ga", 0.8202, 0.3788, 0.0976], ["Ga", 0.091, 0.9854, 0.2156], ["Ga", 0.8002, 0.2798, 0.3203], ["N", 0.177, 0.9149, 0.3384], ["O", 0.4531, 0.8055, 0.6814], ["O", 0.7193, 0.5995, 0.6401], ["O", 0.2847, 0.5736, 0.6362], ["O", 0.207, 0.5014, 0.8421], ["O", 0.2825, 0.7249, 0.8823], ["Ga", 0.7437, 0.8054, 0.8419], ["Y", 0.4999, 0.6258, 0.6258], ["Ga", 0.1816, 0.1237, 0.8435], ["Y", 0.1901, 0.7341, 0.2483], ["O", 0.9596, 0.0581, 0.2796], ["O", 0.181, 0.1209, 0.1751], ["O", 0.3508, 0.9279, 0.8514], ["Y", 0.853, 0.5306, 0.7783], ["N", 0.4723, 0.3602, 0.2674], ["O", 0.3795, 0.941, 0.4897], ["O", 0.7965, 0.6189, 0.4254], ["O", 0.9286, 0.4981, 0.0732], ["O", 0.4808, 0.835, 0.278], ["O", 0.7875, 0.9962, 0.0787], ["Ga", 0.4068, 0.7992, 0.4222], ["Ga", 0.4344, 0.9673, 0.187], ["Ga", 0.3117, 0.3843, 0.3253], ["Y", 0.0729, 0.2102, 0.304], ["O", 0.4974, 0.0524, 0.6918], ["O", 0.1773, 0.0882, 0.6908], ["O", 0.9272, 0.3194, 0.2094], ["O", 0.1014, 0.2206, 0.9395], ["N", 0.5477, 0.0322, 0.0784], ["O", 0.6333, 0.7689, 0.1197], ["O", 0.8785, 0.8427, 0.9273], ["Ga", 0.4473, 0.7863, 0.8376], ["Ga", 0.6926, 0.1166, 0.1296], ["O", 0.7434, 0.4078, 0.381], ["O", 0.5698, 0.611, 0.2806], ["Ga", 0.6056, 0.4673, 0.3155], ["Y", 0.9768, 0.9924, 0.7123], ["Y", 0.6933, 0.7562, 0.315], ["Y", 0.922, 0.6855, 0.0317], ["Y", 0.8642, 0.7354, 0.5607], ["Y", 0.202, 0.8689, 0.9815], ["O", 0.0377, 0.9235, 0.0875], ["O", 0.7453, 0.6535, 0.8946]]}, "run_times": ["r²SCAN and HSE06 on the channel's crystal in our DFT code (8 atoms): 8 s on 16 vCPUs (Intel Xeon).", "melt, quench and vibrations of the glass with PET-MAD, 6 runs (114 atoms): 1,025 to 2,283 s each on 4 vCPUs (AMD EPYC, Intel Xeon).", "r²SCAN relaxation of the glass in our DFT code, 6 runs (114 atoms): 193 to 865 s each on 16 vCPUs (AMD EPYC, Intel Xeon).", "levels of the glass in our DFT code, once with HSE06 and twice with dielectric-dependent PBE0, 6 runs (114 atoms): 347 to 786 s each on 16 vCPUs (AMD EPYC).", "melt and quench of the insulator on the channel with PET-MAD, 10 runs (289 atoms): 1,306 to 3,503 s each on 16 vCPUs (AMD EPYC).", "r²SCAN relaxation of the stack in our DFT code, 10 runs (385 atoms): 258 to 488 s each on 16 vCPUs (AMD EPYC, Intel Xeon)."]}